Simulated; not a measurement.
{"formula": "Gd(OH)S", "space_group": "P2_1/m", "property": "magnetic ground state among collinear orders", "method": {"name": "r²SCAN", "program": "dft", "known_error": "On compounds whose moments are Gd's in our tests, it told rightly whether a magnet has a net moment or is an antiferromagnet in 74 of 88, and gave a net moment to 14 of the 68 antiferromagnets. Its competing phases and elements may have used any of our builds. Put on one zero, their energies agreed within 0.13 meV per atom in nine of ten, but about one magnetic run in fifty ended in another state."}, "notes": ["The moments are spins alone, and a site's is that within a sphere whose radius is about 0.4 of its atom's shortest bond.", "The gap in r²SCAN is typically 20 to 30% too narrow, by our tests."], "caution": "Some of these results are doubtful; see the notes after them.", "structure": {"cell": {"a": 5.504, "b": 3.983, "c": 6.416, "beta": 113.61}, "sites": [["Gd", "2e", 0.1498, 0.25, 0.2865], ["O", "2e", 0.8178, 0.25, 0.9101], ["H", "2e", 0.6356, 0.25, 0.8955], ["S", "2e", 0.6939, 0.25, 0.3697]], "relaxed_in": "r²SCAN", "starting_structure": "a calculated one, made by putting other elements into a structure from the Materials Project or the Crystallography Open Database and relaxing it with the learned potential PET-OMat"}, "values": {"magnetic_order": "antiferromagnetic", "kind_of_order_is_decided_in_this_method": true, "net_moment_μB_per_formula_unit": 0.0, "site_moments_μB": {"Gd": [6.89, -6.89]}, "list_of_orders": [{"order": "the ground state's order (spins opposed in half of the Gd–Gd pairs at 3.92 Å, half at 4.22 Å, all at 5.50 Å and all at 6.42 Å)", "energy_meV_per_magnetic_atom": -3.1}, {"order": "spins opposed in half of the Gd–Gd pairs at 3.92 Å, half at 4.22 Å, all at 5.50 Å and none at 6.42 Å", "energy_meV_per_magnetic_atom": -3.1}, {"order": "spins opposed in all of the Gd–Gd pairs at 3.92 Å, half at 4.22 Å, all at 5.50 Å and all at 6.42 Å", "energy_meV_per_magnetic_atom": -2.6}, {"order": "spins opposed in none of the Gd–Gd pairs at 3.92 Å, half at 4.22 Å, all at 5.50 Å and none at 6.42 Å", "energy_meV_per_magnetic_atom": -2.6}, {"order": "parallel spins", "energy_meV_per_magnetic_atom": 0}]}, "ground_state": {"method": "r²SCAN", "program": "dft", "energy_above_hull_meV_per_atom": 0}, "notes_on_the_results": {"notes": ["By their coarse meshes of k-points, the list's energies can be several meV off.", "Spins are opposed in half of the Gd–Gd pairs at 3.92 Å and in all at 3.98 Å. The spins form (111) layers 0.9 to 1.6 Å apart, two up and two down. The pairs that S bridges at over 140° are Gd–S–Gd at 5.50 Å (160°), all opposed.", "This is the lowest state found from 12 collinear starts. The list's distances and energies, per Gd, are from rougher runs with fewer k-points, on the structure relaxed from parallel spins. With the full k-points, and relaxed only where that promised a gain, this state lies 3.1 meV per Gd below parallel spins. Relaxing this order promised next to no gain, so its structure is the one to which the parallel start relaxed. The list leaves out further states, from −2.5 up."]}}